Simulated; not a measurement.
{"formula": "Sr2YNbO6", "space_group": "Fm-3m", "property": "electric field gradients and quadrupole couplings", "method": {"name": "r²SCAN", "program": "dft", "known_error": "In our tests on 74 crystals, 83 quadrupole couplings of various elements lay typically 10% from the measured ones, and within 25% four times in five, though small ones can be far off."}, "notes": ["The gradients are for atoms at rest. Vzz is the tensor's principal value of largest size. A coupling is the size of eQVzz/h, for the isotope's tabulated quadrupole moment Q (Stone, IAEA, INDC(NDS)-0833, 2021).", "The remaining notes are on the crystal's structure and ground state.", "In a wide-gap oxide of Ti, V, Nb, Ta, Mo or W, the gap in r²SCAN is typically 0 to 15% below the measured edge of absorption, by our tests."], "structure": {"cell": {"a": 8.344}, "sites": [["Sr", "8c", 0.25, 0.25, 0.25], ["Y", "4a", 0, 0, 0], ["Nb", "4b", 0.5, 0.5, 0.5], ["O", "24e", 0.263, 0, 0]], "relaxed_in": "r²SCAN", "starting_structure": "a calculated one from the Materials Project"}, "values": {"sites": {"Sr": {"Vzz_1e21_V_per_m2": 0.0}, "Y": {"Vzz_1e21_V_per_m2": 0.0}, "Nb": {"Vzz_1e21_V_per_m2": 0.0}, "O": {"Vzz_1e21_V_per_m2": -2.29, "asymmetry": 0.0, "Vzz_axis": "along ⟨100⟩ (along its bonds to Nb and Y)", "isotope": "17O", "quadrupole_coupling_size_MHz": 1.41, "highest_NQR_line_MHz": 0.424}}}, "ground_state": {"method": "r²SCAN", "program": "dft", "energy_above_hull_meV_per_atom": 69, "magnetic_order": "none"}, "notes_on_the_results": {"notes": ["Among the atoms of O, Vzz lies along 3 different directions.", "By Löwdin's projections, O's p orbital along the axis of Vzz holds 1.67 electrons, and the two across it 1.66 each on average. These counts move charge from anions to cations, so they compare only between sites with like neighbours, and to about 0.03 electron. In our tests an imbalance of under 0.2 electron followed the gradient poorly.", "The remaining notes are on the crystal's structure and ground state.", "The crystal lies 69 meV per atom above another structure of this formula, a measured one (COD 2100265) in space group P2_1/c."]}, "run_times": {"this_property": ["r²SCAN single point with electric field gradients (10 atoms, 7×7×7 k-mesh): 8 s on 4 vCPUs (Intel Xeon).", "r²SCAN single point (10 atoms, 7×7×7 k-mesh): 11 s on 4 vCPUs (Intel Xeon).", "Together these used 76 vCPU-seconds."]}}